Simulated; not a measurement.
{"formula": "LiTlBaBr4", "space_group": "P2_1/m", "property": "electric field gradients and quadrupole couplings", "method": {"name": "r²SCAN+rVV10", "program": "dft", "known_error": "In our tests on 74 crystals, 83 quadrupole couplings of various elements lay typically 10% from the measured ones, and within 25% four times in five, though small ones can be far off."}, "notes": ["The gradients are for atoms at rest. Vzz is the tensor's principal value of largest size. A coupling is the size of eQVzz/h, for the isotope's tabulated quadrupole moment Q (Stone, IAEA, INDC(NDS)-0833, 2021). A site's number counts its element's sites in the structure's order.", "Spin–orbit coupling is left out, which can move the gradients at and beside Tl. In our tests it moved some heavy elements' by next to nothing, and Bi's in Bi₂Se₃ by over half.", "We haven't compared a gradient at Tl with measurement, so the known error doesn't cover it.", "The remaining notes are on the crystal's structure and ground state.", "Without spin–orbit coupling, the gap in r²SCAN+rVV10 of a halide of Tl or Pb is typically about 10% too narrow.", "With spin–orbit coupling a gap in r²SCAN+rVV10 is usually too narrow, so it needn't be nearer the real one than the gap without."], "caution": "Some of these results are doubtful; see the notes after them.", "values": {"sites": {"Li": {"Vzz_1e21_V_per_m2": -0.039, "asymmetry": 0.58, "isotope": "7Li", "quadrupole_coupling_size_MHz": 0.038, "highest_NQR_line_MHz": 0.02}, "Tl": {"Vzz_1e21_V_per_m2": -4.89, "asymmetry": 0.91}, "Ba": {"Vzz_1e21_V_per_m2": 6.1, "asymmetry": 0.79, "isotope": "137Ba", "quadrupole_coupling_size_MHz": 34.8, "highest_NQR_line_MHz": 19.1}, "Br1": {"Vzz_1e21_V_per_m2": -3.11, "asymmetry": 0.92, "Vzz_axis": "at 77° to its shortest bond (to Li)", "isotope": "79Br", "quadrupole_coupling_size_MHz": 23.2, "highest_NQR_line_MHz": 13.2}, "Br2": {"Vzz_1e21_V_per_m2": 6.14, "asymmetry": 0.32, "Vzz_axis": "towards a neighbouring Li", "isotope": "79Br", "quadrupole_coupling_size_MHz": 45.9, "highest_NQR_line_MHz": 23.3}, "Br3": {"Vzz_1e21_V_per_m2": -7.16, "asymmetry": 0.09, "Vzz_axis": "at 19° to its shortest bond (to Li)", "isotope": "79Br", "quadrupole_coupling_size_MHz": 53.4, "highest_NQR_line_MHz": 26.7}}}, "structure": {"cell": {"a": 7.304, "b": 7.184, "c": 8.988, "beta": 108.52}, "sites": [["Li", "2e", 0.2144, 0.25, 0.2897], ["Tl", "2e", 0.7313, 0.25, 0.9355], ["Ba", "2e", 0.7672, 0.25, 0.4443], ["Br", "2e", 0.4029, 0.25, 0.5774], ["Br", "2e", 0.418, 0.25, 0.1204], ["Br", "4f", 0.0163, 0.006, 0.7484]], "relaxed_in": "r²SCAN+rVV10", "starting_structure": "a calculated one from the Alexandria database"}, "ground_state": {"method": "r²SCAN+rVV10", "program": "dft", "energy_above_hull_meV_per_atom": 53, "magnetic_order": "none"}, "notes_on_the_results": {"notes": ["By Löwdin's projections, Br1's p orbital along the axis of Vzz holds 1.84 electrons, and the two across it 1.84 each on average; Br2's p orbital along the axis of Vzz holds 1.81 electrons, and the two across it 1.85 each on average; Br3's p orbital along the axis of Vzz holds 1.88 electrons, and the two across it 1.80 each on average. These counts move charge from anions to cations, so they compare only between sites with like neighbours, and to about 0.03 electron. In our tests an imbalance of under 0.2 electron followed the gradient poorly.", "Where the asymmetry is near 1, Vzz's sign and axis say little."]}, "run_times": {"this_property": ["r²SCAN+rVV10 single point with electric field gradients (14 atoms, 90 k-points): 15 s on 16 vCPUs (Intel Xeon).", "r²SCAN+rVV10 single point (14 atoms, 90 k-points): 20 s on 16 vCPUs (Intel Xeon).", "Together these used 9.3 vCPU-minutes."]}}